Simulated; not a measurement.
{"formula": "La5AuSe8", "space_group": "I-4", "property": "electric field gradients and quadrupole couplings", "method": {"name": "r²SCAN+rVV10", "program": "dft", "known_error": "These runs use's own PAW data, which differ from the ground state's."}, "notes": ["The gradients are for atoms at rest. Vzz is the tensor's principal value of largest size. A coupling is the size of eQVzz/h, for the isotope's tabulated quadrupole moment Q (Stone, IAEA, INDC(NDS)-0833, 2021). A site's number counts its element's sites in the structure's order.", "Spin–orbit coupling is left out, which can move the gradients at and beside Au. In our tests it moved some heavy elements' by next to nothing, and Bi's in Bi₂Se₃ by over half."], "caution": "The crystal's structure or ground state is in some doubt; see the notes after the results.", "values": {"sites": {"La1": {"Vzz_1e21_V_per_m2": 4.56, "asymmetry": 0.0, "isotope": "139La", "quadrupole_coupling_size_MHz": 22.7, "highest_NQR_line_MHz": 4.87}, "La2": {"Vzz_1e21_V_per_m2": 7.89, "asymmetry": 0.22, "isotope": "139La", "quadrupole_coupling_size_MHz": 39.3, "highest_NQR_line_MHz": 8.38}, "Au": {"Vzz_1e21_V_per_m2": 16.7, "asymmetry": 0.0, "Vzz_axis": "along c", "isotope": "197Au", "quadrupole_coupling_size_MHz": 221, "highest_NQR_line_MHz": 110}, "Se1": {"Vzz_1e21_V_per_m2": 11.4, "asymmetry": 0.72}, "Se2": {"Vzz_1e21_V_per_m2": -4.29, "asymmetry": 0.2}}}, "structure": {"cell": {"a": 8.951, "c": 9.176}, "sites": [["La", "2a", 0, 0, 0], ["La", "8g", 0.1308, 0.251, 0.6148], ["Au", "2c", 0, 0.5, 0.25], ["Se", "8g", 0.0632, 0.1876, 0.2927], ["Se", "8g", 0.0802, 0.3169, 0.9303]], "relaxed_in": "r²SCAN+rVV10", "starting_structure": "a calculated one from the Alexandria database"}, "ground_state": {"method": "r²SCAN+rVV10", "program": "dft", "energy_above_hull_meV_per_atom": 87, "magnetic_order": "none"}, "notes_on_the_results": {"notes": ["By Löwdin's projections in the DFT code, Au's d orbitals hold 9.85 electrons, and dxy + dx²−y² − (dxz + dyz)/2 − dz² is −0.02, with z along the axis of Vzz. These counts move charge from anions to cations, so they compare only between sites with like neighbours, and to about 0.03 electron. A positive imbalance makes Vzz more positive, but uneven p orbitals, which aren't counted, often outweigh it.", "The gradient at Au is less sure than the known error says. Those of linear gold(I) were 11 to 38% too small, and those of square-planar gold(III) up to 1.9 mm/s off, most of all where the measured one is near zero.", "The remaining notes are on the crystal's structure and ground state.", "At its size, the gap in r²SCAN+rVV10 is typically 20 to 40% too narrow, by our tests, and can be under half the real one."]}, "run_times": {"this_property": ["r²SCAN+rVV10 single point with electric field gradients (14 atoms, 108 k-points): 62 s on 4 vCPUs (Intel Xeon).", "r²SCAN+rVV10 single point (14 atoms, 108 k-points): 46 s on 4 vCPUs (AMD EPYC).", "Together these used 7.2 vCPU-minutes."]}}